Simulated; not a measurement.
{"formula": "CaGe", "space_group": "Cmcm", "property": "surface energy and work function", "of": {"face": "(0 1 0)", "termination": "Ca, with Ge at 0.65 Å beneath it as cut"}, "method": {"name": "r²SCAN on a slab", "program": "dft", "known_error": "In our r²SCAN tests, work functions were 0.2 eV too low on average and up to 0.7 (37 faces of 16 crystals), and five elements' mean surface energies within 21% of measurement; compounds' are untested."}, "notes": ["The surface stress is rough: in our test on one face of a metal, it went from 0.8 to 1.9 N/m with the mesh and the thickness.", "The cut breaks 11.0 Ca–Ge (3.11 Å) bonds per nm², for the two new faces together.", "The slab is bare and stoichiometric. A learned potential (PET-OMat) chose its cut and starting positions, from which r²SCAN relaxed it. A reconstruction may have been missed, and no other thickness was tried."], "structure": {"cell": {"a": 4.559, "b": 10.782, "c": 4.006}, "sites": [["Ca", "4c", 0, 0.1362, 0.25], ["Ge", "4c", 0, 0.4243, 0.25]], "relaxed_in": "r²SCAN", "starting_structure": "a calculated one from the Materials Project", "slab": {"atoms": 12, "thickness_A": 16.2, "surface_cell": {"a": 4.01, "b": 4.56, "gamma": 90.0}}}, "values": {"surface_energy_J_per_m2": 0.53, "work_function_eV": 1.99, "tensile_surface_stress_averaged_over_directions_N_per_m": 0.7, "outer_atoms_move_out_from_slab_middle_A": {"Ca": -0.07}}, "ground_state": {"method": "r²SCAN", "program": "dft", "energy_above_hull_meV_per_atom": 0, "magnetic_order": "none"}, "run_times": {"this_property": ["The learned potential PET-OMat, first guess at the structure, which DFT may not use (4 atoms): 8 s on 4 vCPUs (AMD EPYC).", "The learned potential PET-OMat, screening and relaxations of candidate slabs, 3 runs (at most 112 atoms): from 20 s (1 face) to 80 s (12 faces) on 16 vCPUs, summing to 2.3 min.", "r²SCAN relaxation in a fixed cell, 4 runs (cell with vacuum): from 10 s (12 atoms, 72 k-points, 4 steps) to 2.4 min (32 atoms, 35 k-points, 5 steps) on 16 vCPUs (AMD EPYC), summing to 3.3 min.", "r²SCAN single point, 5 runs: from 14 s (12 atoms, 168 k-points, cell with vacuum) to 2.1 min (32 atoms, 70 k-points, cell with vacuum) on 16 vCPUs (AMD EPYC), summing to 3.5 min.", "r²SCAN single point, 3 runs (4 atoms): from 15 s (2,448 k-points) to 32 s (2,184 k-points) on 4 vCPUs (AMD EPYC), summing to 71 s.", "Together these used 2.5 vCPU-hours.", "These runs were for 4 cuts of its faces together."]}}